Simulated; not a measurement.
{"formula": "ScNiIr2B", "space_group": "P4/mmm", "property": "orbital make-up of the electronic states", "method": {"name": "r²SCAN, with Löwdin's projections of the states", "program": "our DFT code", "known_error": "In our tests on 61 crystals, our DFT code and VASP agreed within 0.05 eV on a centre and 1 point on a share nine times in ten, but another choice of orbitals often changes a share by 10 to 60% of itself, and typically moves a centre by 0.1 eV, or by 0.3 for an early metal's d and 0.7 for a metal's p."}, "notes": ["Our DFT code projects the states on free atoms' orbitals, made orthogonal by Löwdin's method, and our own script averages over energy, so counts and shares are approximate.", "A shell's centre is the mean energy of the middle 80% of its filled states, over all its element's atoms, and its marks are the means around their 10% and 90% points. Its count includes its share of the bonds, so a formally empty shell has one too.", "Energies are from the Fermi level, and states are counted down to −12 eV, or −17 for Sc 3d and B 2p. A shell may have gaps between its marks, so its centre is a mean and needn't be a level. Weight in a distant band can pull a mark far out, and the centre too.", "Densities of states are of both spins, and are converged to about 5%, except beside narrow peaks and in dips. Those at the Fermi level are averaged over about 0.1 eV, so beside a steep edge they take in its tail.", "The rest of the states lies in shells that aren't named, such as most elements' outer s, or in no orbital, as between the atoms. Most metals' empty p shells aren't projected on, so their neighbours' counts and shares take in part of that weight.", "The d shell of Sc is wide enough to take in part of the neighbours' states, so its weight in the filled states and at the Fermi level can be too high.", "These states are calculated without spin–orbit coupling, which would split Ir 5d."], "values": {"filled_shells": {"Sc 3d": {"electrons_per_atom": 1.7, "centre_eV": -3.13, "lower_mark_eV": -5.6, "upper_mark_eV": -1.4}, "Ni 3d": {"electrons_per_atom": 8.8, "centre_eV": -2.13, "lower_mark_eV": -4.2, "upper_mark_eV": -0.8}, "Ir 5d": {"electrons_per_atom": 8.0, "centre_eV": -3.48, "lower_mark_eV": -6.2, "upper_mark_eV": -1.2}, "B 2p": {"electrons_per_atom": 2.7, "centre_eV": -5.56, "lower_mark_eV": -7.7, "upper_mark_eV": -2.5}}, "states_at_the_fermi_level_per_eV_per_atom": 0.12, "mean_states_per_eV_per_atom_in_ranges_from_the_fermi_level": {"−1.5 to 0 eV": 0.7, "−0.3 to 0 eV": 0.14, "0 to 0.3 eV": 0.25, "0 to 1.5 eV": 0.44}, "shares_at_the_fermi_level_percent": {"Ni 3d": 43, "Ir 5d": 26, "B 2p": 10, "Sc 3d": 6, "the rest": 15}, "states_at_the_fermi_level_per_eV_per_atom_of_its_element": {"Sc 3d": 0.033, "Ni 3d": 0.25, "Ir 5d": 0.075, "B 2p": 0.057}}, "structure": {"cell": {"a": 4.111, "c": 3.91}, "sites": [["Sc", "1a", 0, 0, 0], ["Ni", "1c", 0.5, 0.5, 0], ["Ir", "2e", 0, 0.5, 0.5], ["B", "1d", 0.5, 0.5, 0.5]], "relaxed_in": "r²SCAN", "starting_structure": "a calculated one from the Alexandria database"}, "ground_state": {"method": "r²SCAN", "program": "our DFT code", "energy_above_hull_meV_per_atom": 62, "magnetic_order": "none"}, "notes_on_the_results": {"notes": ["Within 1.5 eV of the Fermi level the density of states, per eV and atom and averaged over about 0.1 eV, is highest (1.94) at −1.45 eV. Within 1.5 eV of the Fermi level it is lowest (0.076) at −0.10 eV."]}, "run_times": {"this_property": ["Our DFT code, r²SCAN single point with density of states (5 atoms, 9×9×9 k-mesh, 4,352-point k-mesh for the density of states): 23 s on 4 vCPUs (AMD EPYC)."]}}